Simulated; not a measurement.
{"formula": "TiVIr2", "space_group": "Cmcm", "property": "magnetic moments under pressure", "method": {"name": "r²SCAN, from cells of slightly less and more volume with the shape and atoms relaxed, at 0 K", "program": "dft", "known_error": "In our tests of r²SCAN on three strongly magnetic metals, the net moment's fall with pressure was within 12% of the measured one in two of them, but three times too small in YFe₂, and in 29 crystals whose d ln m/d ln V was 1 or more, another meta-GGA found no magnetic order in half, and typically differed by a factor of two in the rest."}, "notes": ["The values leave out spin–orbit coupling.", "The remaining notes are on the crystal's structure and ground state.", "A non-collinear magnetic order, of which none was calculated, may be lower.", "r²SCAN can give a metal moments that are too large, or that the real one lacks, and can choose the wrong order."], "caution": "The crystal's structure or ground state is in some doubt; see the notes after the results.", "values": {"log_moment_slope_with_log_volume": 4.05, "hydrostatic_bulk_modulus_GPa": 252}, "structure": {"cell": {"a": 6.966, "b": 7.953, "c": 4.136}, "sites": [["Ti", "4c", 0, 0.1527, 0.25], ["V", "4c", 0, 0.5933, 0.25], ["Ir", "8g", 0.2254, 0.8763, 0.25]], "relaxed_in": "r²SCAN", "starting_structure": "a calculated one, made by putting other elements into a structure from the Materials Project or the Crystallography Open Database and relaxing it with the learned potential PET-OMat"}, "ground_state": {"method": "r²SCAN", "program": "dft", "energy_above_hull_meV_per_atom": 0, "magnetic_order": "antiferromagnetic"}, "notes_on_the_results": {"notes": ["With 2% less and more volume (steps of 0.02 in ln V), and the shape and atoms relaxed, in the same magnetic order, the pressure changes by +5.29 and −4.81 GPa, which is a bulk modulus of 252 GPa. Each 1% of volume changes a by 0.30%, b by 0.34% and c by 0.36%.", "The integral of the spin density's size, which is 0.30 μB per atom, changes by −8.08% when squeezed and by +8.13% when stretched, so d ln m/d ln V is 4.05.", "The remaining notes are on the crystal's structure and ground state.", "In its magnetic order, a distortion strains the crystal by up to 0.5% and shifts atoms by up to 0.02 Å, which is averaged out in the structure that is given."]}, "run_times": {"this_property": ["r²SCAN relaxation in a fixed cell, 7 runs (16 atoms, 384 k-points, spin-polarised): from 36 s (4 steps) to 1.8 min (5 steps) on 16 vCPUs, summing to 8.1 min."]}}